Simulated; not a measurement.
{"material": "amorphous W₆₈Y₂₀Al₁₂", "nominal_atomic_percent": {"Al": 12.0, "W": 68.0, "Y": 20.0}, "how_its_cells_were_made": "The learned potential PET-MAD-S 1.6 cooled 6 melts of about 100 atoms (starting temperature 3000 to 3600 K) at 33 to 39 K/ps, with its pressure corrected to DFT's, to 45% of their starting temperature, and then to 300 K in a few ps. VASP, in r²SCAN at one k-point, without spin, then relaxed each glass's atoms and volume at 0 K. So fast a quench leaves more disorder than a real glass has, and the composition may really crystallise or unmix.", "caution": "Some of these results are doubtful; see the notes after them.", "cell": "Number 6 of 6. One cell's values scatter about the glass's.", "atoms_in_the_cell": {"Al": 12, "W": 68, "Y": 20}, "structure": {"method": "A learned potential's quench, relaxed in r²SCAN by VASP.", "cubic_cell_side_angstrom": 12.479, "positions_angstrom": {"Al": [[6.89, 10.69, 9.55], [8.69, 12.14, 10.8], [3.74, 3.93, 6.68], [4.46, 9.42, 11.75], [10.14, 7.61, 0.08], [7.59, 4.14, 3.05], [10.62, 5.63, 10.63], [3.19, 1.29, 11.02], [11.03, 10.85, 5.89], [11.15, 8.95, 7.54], [7.65, 1.25, 4.06], [2.38, 9.22, 4.75]], "W": [[5.43, 6.19, 6.56], [11.92, 3.92, 8.68], [2.7, 7.93, 10.17], [2.89, 6.57, 5.75], [1.29, 2.4, 6.76], [1.1, 5.57, 10.2], [1.4, 7.84, 7.93], [2.97, 11.81, 0.63], [5.0, 10.27, 1.75], [1.73, 4.43, 4.74], [1.0, 10.26, 6.83], [3.58, 4.81, 1.8], [11.43, 2.01, 1.7], [3.01, 1.96, 4.47], [11.66, 6.48, 8.34], [1.05, 0.64, 2.78], [0.5, 9.89, 9.47], [3.57, 6.08, 8.55], [4.51, 7.69, 1.26], [2.36, 3.83, 11.93], [5.24, 0.57, 5.14], [0.62, 1.92, 9.9], [2.19, 6.98, 0.18], [3.38, 1.87, 1.55], [3.91, 8.74, 6.87], [7.11, 6.37, 4.56], [0.84, 11.97, 10.95], [1.11, 1.39, 0.19], [1.23, 3.51, 1.97], [9.87, 2.94, 3.69], [4.56, 5.0, 4.24], [12.43, 5.81, 0.49], [5.6, 10.8, 7.16], [1.69, 9.69, 11.93], [4.97, 10.31, 4.44], [0.7, 12.48, 5.38], [6.6, 8.58, 6.0], [2.98, 11.71, 3.46], [1.29, 5.16, 7.29], [11.13, 10.16, 11.72], [2.59, 3.63, 9.26], [4.1, 5.73, 11.34], [11.95, 3.45, 11.61], [2.45, 9.32, 2.1], [8.37, 10.15, 7.21], [12.48, 11.41, 1.16], [6.93, 8.81, 3.04], [5.45, 0.27, 2.5], [8.4, 6.92, 2.21], [9.64, 5.47, 4.35], [0.06, 8.52, 1.16], [6.01, 5.82, 1.89], [4.56, 7.7, 3.94], [12.39, 2.38, 4.39], [0.15, 10.22, 3.51], [9.75, 11.74, 0.7], [11.49, 4.4, 6.06], [3.21, 11.61, 6.19], [11.0, 1.0, 11.73], [7.71, 11.23, 2.45], [11.87, 4.78, 3.25], [5.27, 2.74, 3.21], [12.36, 7.76, 10.91], [11.0, 7.13, 2.61], [1.29, 0.03, 8.21], [10.13, 9.61, 2.06], [1.92, 6.49, 2.93], [7.41, 11.2, 5.08]], "Y": [[9.43, 8.57, 4.84], [9.38, 8.62, 9.75], [10.89, 11.84, 8.84], [6.92, 3.46, 5.94], [3.53, 10.84, 9.43], [12.46, 7.28, 5.25], [5.87, 7.95, 9.17], [7.51, 0.56, 7.8], [9.23, 2.94, 9.94], [10.55, 1.69, 6.65], [5.48, 3.25, 12.36], [8.78, 6.09, 7.38], [5.83, 12.33, 11.93], [7.36, 6.04, 11.6], [9.7, 4.59, 0.93], [5.81, 4.12, 9.09], [7.56, 9.37, 0.0], [10.37, 12.41, 3.62], [4.22, 1.26, 8.04], [8.2, 1.71, 1.12]]}}, "density": {"method": "The volume that VASP's r²SCAN gave after the learned potential's quench.", "known_error": "Against 31 measured amorphous metals it was 3% high on average, and its root-mean-square error in a change was 9%.", "g_per_cm3": 12.5}, "resistivity": {"method": "Calculated by the Kubo–Greenwood formula, in r²SCAN without spin, by our plane-wave PAW DFT code, at 500 eV on a shifted 3×3×3 mesh. The formula's delta function is broadened to a half-width of 0.1 eV at 1/e of its height. The conductivity is averaged over the axes. The structure is VASP's relaxed one, with no thermal motion, so the temperature enters only by the Fermi function. Spin–orbit coupling, localisation beyond the cell, and a real sample's impurities, voids and surfaces are left out.", "known_error": "It narrowly missed our bar on 93 measured amorphous metals with under 40% of Mn, Fe and Co. It was about 10% low on average, and the root-mean-square error of the logarithm was 26% (32% among films), against 53% for one constant. By a split made afterwards, the 71 that are based on transition metals give 21% against 28%, with 83% of clearly different pairs in the right order, where our bar is 85%. All ten that measure over 300 µΩ cm came out at 0.4 to 0.7 of that. Only one of the 93 held nitrogen, and none was a boride or phosphide of an early transition metal.", "cautions": ["Some of these results are doubtful; see the notes after them."], "at_300_k_microohm_cm": 177.0, "at_other_broadenings_microohm_cm": {"0.05 eV": 178.0, "0.2 eV": 173.0, "0.4 eV": 167.0}, "notes_on_the_results": {"cautions": ["In this cell, the program found no broadening at which the conductivity is level at 300 K.", "Among the checked alloys that were calculated at 100 to 200 µΩ cm, one constant did as well as this method (22%), so a small difference from another such alloy may not be real."]}}, "density_of_states": {"method": "Our sums over the same levels, in r²SCAN without spin, by our plane-wave PAW DFT code, each broadened by exp(−x²/s²) with s = 0.15 eV, and counting both spins.", "known_error": "It wasn't checked against measurements. A measured Sommerfeld coefficient is larger than the bare one, by the electrons' coupling to vibrations and spins.", "at_the_fermi_level_per_ev_and_atom": 0.73}, "notes_on_the_results": {"caution": ["Some or all of this alloy's cells have partly unmixed, into domains about as wide as a cell. So the values can depend on the cell's size, and needn't be a uniform glass's."]}, "run_times": ["r²SCAN ground state and Kubo–Greenwood sums in our DFT code (100 atoms): 303 s on 16 vCPUs (AMD EPYC)."]}